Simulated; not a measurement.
{"formula": "BaSrAl2Si2", "space_group": "P-3m1", "property": "relaxed structure and formation energy", "method": {"name": "r²SCAN", "program": "dft", "known_error": "On alloys and other crystals with few anions or none in our tests, it missed measured formation enthalpies by 0.05 eV per atom and volumes by 1.5% on average. Its competing phases and elements may have used one too. Put on one zero, their energies agreed within 0.13 meV per atom in nine of ten, but about one magnetic run in fifty ended in another state."}, "notes": ["A learned potential took the relaxation's first steps, and DFT finished it. No distortion of lower symmetry was looked for, except any that an order of spins or orbitals brings, so the crystal may be unstable against one.", "The hull is built from a list of measured and predicted phases of these elements, in the same method. Most of those were relaxed by a learned potential and then loosely by DFT, which in a few left the potential's cell as it was.", "The states at the Fermi level are averaged over about 0.1 eV.", "The formation energy is relative to bcc Ba, fcc Sr (ferromagnetic in r²SCAN, unlike the real metal; the moments lower that metal by about 8 meV per Sr atom), fcc Al and diamond Si.", "Our list of phases has no other structure of this formula, so none was compared."], "values": {"formation_energy_eV_per_atom": -0.466, "energy_above_hull_meV_per_atom": 1, "cohesive_energy_eV_per_atom": 3.86, "band_gap_eV": 0.0, "states_at_fermi_level_per_eV_per_atom": 0.42, "unenhanced_sommerfeld_coefficient_mJ_per_K2_per_mol_of_atoms": 0.99, "density_g_per_cm3": 3.51, "volume_Å3_per_atom": 26.39, "magnetic_order": "none", "dimensions_of_bonding": 3, "is_polar": false, "nearest_neighbours_Å": {"Al–Si": 2.47, "Sr–Si": 3.41, "Ba–Al": 3.56}, "neighbours": {"Ba": "6 Al at 3.56 Å, 6 Si at 3.63 Å and 6 Ba at 4.27 Å", "Sr": "6 Si at 3.41 Å and 6 Al at 3.47 Å", "Al": "3 Si at 2.47 Å, 3 Sr at 3.47 Å and 3 Ba at 3.56 Å", "Si": "3 Al at 2.47 Å, 3 Sr at 3.41 Å and 3 Ba at 3.63 Å"}, "lowest_mixture_of_other_formulas": [{"formula": "BaAlSi", "space_group": "P-6m2", "share_of_atoms": 0.5, "formation_energy_eV_per_atom": -0.469, "structure_is_from": "the Materials Project"}, {"formula": "SrAlSi", "space_group": "P-6m2", "share_of_atoms": 0.5, "formation_energy_eV_per_atom": -0.466, "structure_is_from": "the Materials Project"}], "energy_above_that_mixture_meV_per_atom": 1}, "structure": {"cell": {"a": 4.269, "c": 10.034}, "sites": [["Ba", "1a", 0, 0, 0], ["Sr", "1b", 0, 0, 0.5], ["Al", "2d", "1/3", "2/3", 0.2564], ["Si", "2d", "1/3", "2/3", 0.7343]], "relaxed_in": "r²SCAN", "before_relaxation": {"source": "a calculated one from the Alexandria database", "space_group": "P-3m1", "cell": {"a": 4.283, "c": 9.976}, "sites": [["Ba", "1a", 0, 0, 0], ["Sr", "1b", 0, 0, 0.5], ["Al", "2d", "1/3", "2/3", 0.257], ["Si", "2d", "1/3", "2/3", 0.734]]}}, "notes_on_the_results": {"notes": ["No moments survive from a start with parallel spins."]}, "run_times": {"relaxation_and_ground_state": ["The learned potential PET-MAD, first guess at the structure, which DFT may not use (6 atoms): 10 s on 4 vCPUs (Intel Xeon).", "r²SCAN single point, 4 runs (6 atoms): from 6 s (243 k-points, light settings) to 11 s (576 k-points) on 4 vCPUs (AMD EPYC), summing to 35 s.", "r²SCAN relaxation (6 atoms, 243 k-points, 4 steps): 13 s on 4 vCPUs (AMD EPYC).", "r²SCAN single point with band energies (6 atoms, 324 k-points, bands at 191 k-points): 23 s on 4 vCPUs (AMD EPYC).", "Together these used 5.4 vCPU-minutes."]}}